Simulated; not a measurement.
{"formula": "RbMnF3", "space_group": "Pm-3m", "property": "relaxed structure and ground state", "method": {"name": "r²SCANh", "program": "dft", "in_general": "The crystal is relaxed with density functional theory in a plane-wave PAW code, using r²SCANh, a hybrid of r²SCAN with a tenth of exact exchange, with spin. DFT starts from a learned potential's guess (PET-MAD or PET-OMat) where that lies near the starting structure, and from the starting structure too where the guess goes far. A few collinear magnetic orders are tried wherever a moment survives, and the relaxation keeps the starting symmetry unless such an order lowers it. All this is at 0 K, for perfectly ordered crystals, without zero-point energy, spin–orbit coupling, a Hubbard U or long-range dispersion forces. Here r²SCAN relaxes each crystal first and searches its magnetic orders. r²SCANh then relaxes it again on a coarser k-mesh, and its energy is corrected to the usual mesh by the change that r²SCAN shows between the two. That leaves an error of about 2 meV per atom in an insulator, and up to 20 in a metal. Where both functionals give a crystal no moments and a gap of over 0.15 eV, and r²SCAN shows that the coarser mesh displaces its structure, that is corrected in the same way."}, "values": {"volume_Å3_per_atom": 15.04, "density_g_per_cm3": 4.36, "formation_energy_eV_per_atom": -3.094, "band_gap_eV": 4.97, "least_direct_gap_eV": 5.06, "magnetic_order": "antiferromagnetic", "net_spin_moment_μB_per_formula_unit": 0.0, "largest_atomic_spin_moment_μB": 4.25}, "structure": {"cell": {"a": 4.221}, "sites": [["Rb", "1a", 0, 0, 0], ["Mn", "1b", 0.5, 0.5, 0.5], ["F", "3c", 0, 0.5, 0.5]], "relaxed_in": "r²SCANh", "starting_structure": "a calculated one from the Materials Project", "before_relaxation": {"space_group": "Pm-3m", "cell": {"a": 4.232}, "sites": [["Rb", "1a", 0, 0, 0], ["Mn", "1b", 0.5, 0.5, 0.5], ["F", "3c", 0, 0.5, 0.5]]}}, "notes_on_the_results": {"notes": ["Relaxed RbMnF₃: space group Pm-3m, 5 atoms in the primitive cell, 15.04 Å³ per atom, 4.36 g/cm³", "Neighbours: Rb has 12 F at 2.98 Å [RbF₁₂ cuboctahedron]. Mn has 6 F at 2.11 Å [MnF₆ octahedron]. F has 2 Mn at 2.11 Å (180° apart) and 4 Rb at 2.98 Å. The shortest Rb–Mn distance is 3.66 Å.", "Formation energy: −3.094 eV per atom, from bcc Rb (space group Im-3m), antiferromagnetic δ-Mn (space group Im-3m, not its usual form) and F₂ molecules.", "Magnetism: antiferromagnetic, with no net moment. Spins are opposed in all of the Mn–Mn pairs at 4.22 Å and in none at 5.97 Å. The spins form alternating (111) layers, 2.4 Å apart. The pairs that F bridges at over 140° are Mn–F–Mn at 4.22 Å (180°), all opposed. The moments within atomic spheres, whose radii are about 0.4 of each atom's shortest bond and so grow with it, are Mn ±4.25 μB. r²SCAN searched the magnetic orders from four collinear starts, and its best with opposed spins was then relaxed in r²SCANh, as were parallel spins. In r²SCANh it lies 36 meV per Mn below them. In r²SCAN itself, the best order with opposed spins lies 46 meV per Mn below parallel spins.", "r²SCAN had relaxed the crystal to 15.18 Å³ per atom.", "Band gap (r²SCANh): 4.97 eV, indirect. The least direct gap is 5.06 eV. That is in the zone of the magnetic cell, which is twice as large as the crystal's primitive cell and folds its bands. On this structure r²SCAN's gap is 3.72 eV, and its least direct gap is 3.83 eV."]}, "run_times": {"this_calculation": ["r²SCAN single point, 13 runs (spin-polarised): from 3 s (5 atoms, 108 k-points) to 20 s (10 atoms, 7×7×7 k-mesh) on 4 vCPUs, summing to 90 s.", "r²SCAN relaxation (5 atoms, 108 k-points, spin-polarised, 6 steps): 11 s on 4 vCPUs (AMD EPYC).", "r²SCANh single point, 5 runs (spin-polarised): from 6 s (5 atoms, 54 k-points) to 15 s (10 atoms, 3×3×3 k-mesh) on 16 vCPUs, summing to 56 s.", "PBEsol+U single point, 2 runs (spin-polarised): 2 s (5 atoms, 32 k-points) and 3 s (10 atoms, 16 k-points) on 4 vCPUs (AMD EPYC).", "r²SCANh relaxation, 2 runs (spin-polarised): 14 s (5 atoms, 54 k-points, 3 steps) and 36 s (10 atoms, 3×3×3 k-mesh, 4 steps) on 16 vCPUs (AMD EPYC).", "r²SCAN single point with band energies, 2 runs (10 atoms, 7×7×7 k-mesh, spin-polarised): 10 s (bands at 12 k-points) and 13 s (bands at 33 k-points) on 4 vCPUs (AMD EPYC).", "Together these used 37 vCPU-minutes."]}}